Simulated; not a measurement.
{"formula": "KLuSiS4", "space_group": "P2_1", "property": "spin–orbit splittings at the band edges", "method": {"name": "r²SCAN with spin–orbit coupling", "program": "dft", "known_error": "In our tests on 11 semiconductors with no atom heavier than tellurium, r²SCAN's split-off energies were typically 5% under the measured ones (in Carrier and Wei, arXiv:cond-mat/0403409), while its gaps are usually too narrow, and its spin splittings have had only one test against measurement (Sakano et al., arXiv:1205.3005)."}, "notes": ["The bands, and so the gap, were made self-consistent with spin–orbit coupling, with no atom moved.", "Coordinates of k are in the reciprocal axes of the conventional cell.", "The remaining notes are on the crystal's structure and ground state.", "The gap in r²SCAN is typically 20 to 30% too narrow, by our tests."], "caution": "The crystal's structure or ground state is in some doubt; see the notes after the results.", "values": {"r²SCAN_gap_without_the_coupling_eV": 3.33, "r²SCAN_gap_with_the_coupling_eV": 3.32, "valence_top_at": "near k = (0.33, 0, −0.58)", "conduction_bottom_at": "near k = (0.46, 0, −0.17)", "valence_spin_splitting_meV": 4, "conduction_spin_splitting_meV": 3}, "structure": {"cell": {"a": 6.319, "b": 6.575, "c": 8.564, "beta": 107.51}, "sites": [["K", "2a", 0.2345, 0, 0.4362], ["Lu", "2a", 0.2697, 0.0218, 0.9506], ["Si", "2a", 0.2776, 0.4831, 0.1717], ["S", "2a", 0.0718, 0.4245, 0.9306], ["S", "2a", 0.078, 0.4846, 0.3279], ["S", "2a", 0.4781, 0.7505, 0.783], ["S", "2a", 0.4786, 0.7485, 0.1965]], "relaxed_in": "r²SCAN", "starting_structure": "a guess, made by putting other elements into another crystal's structure, and relaxing or resizing it with learned potentials"}, "ground_state": {"method": "r²SCAN", "program": "dft", "energy_above_hull_meV_per_atom": 0, "magnetic_order": "none"}, "notes_on_the_results": {"notes": ["Without the coupling, neither edge is a threefold level that lies clear of the other bands, so no split-off energy is given.", "Spins at the valence edge: the band's two branches lie 4.4 meV apart. The edge is a valley away from the k-points at which time reversal makes them meet, so it has no linear coefficient. Of such points the band comes nearest to the edge at the zone-boundary point k = (0.5, 0, −0.5), 20 meV lower, near which its branches part by 2αk, with α of 0.06 eV Å roughly along [3 0 −1] and next to nothing across it.", "Spins at the conduction edge: the band's two branches lie 3.3 meV apart. The edge lies 0.147 Å⁻¹ from the zone-boundary point k = (0.5, 0, 0), where time reversal makes them meet, and 8.3 meV lower than the band there. That is more than the splitting, so the edge has been moved by something else, and no linear coefficient describes it.", "The remaining notes are on the crystal's structure and ground state.", "Learned potentials relaxed some other structures of this formula and put them higher, and DFT didn't calculate them, so one may still be lower."]}, "run_times": {"this_property": ["r²SCAN+SOC single point with band energies (14 atoms, 30 k-points, with a search for the band edges over many further k-points): 58 s on 16 vCPUs (AMD EPYC)."]}}